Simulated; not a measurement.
{"property": "binding of a point defect to a dislocation", "host": "GaAs", "host_structure": "zinc-blende", "dislocation": "Frank partial of vacancy type", "burgers_vector": "1/3⟨111⟩, 3.27 Å long", "line": "⟨110⟩", "fault_plane": "{111}", "core": "Ga core", "form": "a bonding that the learned potential proposed, split or spread over 8 Å", "defect": "Cr in place of Ga", "series": ["Substitutes for Ga, and its vacancy, at the Frank partial of vacancy type (Ga core) in GaAs, by defect", "Cr in place of Ga at the dislocations of GaAs, by dislocation"], "definition": "The defect's energy in the perfect crystal less that at its best place found at the core, each over the same cell without it, so that a positive value means attraction. The defect is defined by the atoms added and removed, and may take any shape. The main value has the Fermi level at the middle of each method's own gap, and on each side the charge that HSE06 makes stable there, among those found. The cores' own bands keep their filling.", "cell": "A periodic cell of 616 atoms, 16.0 Å long along the line, has two straight dislocations of opposite sign, joined by a ribbon of intrinsic stacking fault. Each lies 18 Å from the nearest other, and the cell was strained to cancel its mean stress, except along the line. The two cores are chemically unlike, and can carry opposite charges, which shifts each one's electrostatic potential. One dislocation takes the defect.", "method": "Plane-wave PAW DFT in our DFT code, at 0 K, with no vibrations or spin–orbit coupling. Every run has a cutoff of 330 eV (the middle of its fade, and below the program's default for many elements), with our DFT code's larger frozen core for As, and Gaussian smearing of 0.01 eV. r²SCAN relaxed the structures, at its own lattice. The values in HSE06 and a dielectric-dependent r²SCAN hybrid (8.6% exact exchange, which is 1/ε∞ in r²SCAN) are single points on those. Each supercell's energy follows our DFT code's search for lower electronic states, magnetic ones included. The reference is a perfect supercell of 576 atoms with the same length along the line. Forces are under 0.02 eV/Å, at the k-point (¼, ¼, ¼). Charged cells have Kumagai and Oba's correction, with r²SCAN's static permittivity (a mean of 13.7), and the two cells are aligned by the potential at the atoms farthest from the cores. A charge counts only where our own test finds its carriers bound to the defect, and not spread through the cell or along a core. A carrier that only a hybrid's own relaxation would trap is missed.", "search": "At the core the learned potential PET-OMat made 62 relaxations, from unlike sites and from random leaps. At each charge of the main search another learned potential relaxed 42 starts. DFT relaxed 15 structures: the lowest of those and some sites picked for their strain or bonding, and at other charges its own lowest. The perfect crystal was searched likewise, with 5 in DFT. At the charge 0 at the core, HSE06 was also run on a structure of higher spin (3 As + 4 Ga at 2.57–3.19 Å, 1.6 Å from the core's middle), which in r²SCAN has 5 μB and lies 0.24 eV above the best. Each hybrid that ran at that charge takes the lower of the two, which in HSE06 is that structure.", "known_errors": "This kind of calculation missed its small check against measurements. In Si, r²SCAN binds neutral O 44% and neutral B 90% more strongly than measured, and neutral Au 53% more weakly, though measurements average over sites. A weaker check of sites, mostly against images of nitride alloys, passed with 9 of 10: in eight cases in GaN, AlN and diamond (four from one experiment) r²SCAN puts the solute on the observed side of the core, as its size alone would, and in GaN it picks the dislocation that gathers more Al, but not the one that gathers more Mg. Binding energies in other hosts, and the charge levels, are unchecked. In 15 repeats, a cell with 1.8 times the atoms changed r²SCAN's binding by 0.025 eV (3%) on average, and by up to 0.08 eV (20%) for a charged dopant in GaAs. In 5, a longer line changed it by 0.016 eV (1%) on average. In 29 random cases, two searches from different seeds, one twice as wide and neither with exchanges of atoms, gave main values within 0.05 eV in 25. For a vacancy and an interstitial in SiC they differed by 0.6 and 0.7 eV (19 and 66%). In 6 cases the energy at some charge differed by over 0.1 eV, so the other charges and the levels are less sure. On 67 bindings in 14 semiconductors, r²SCAN in VASP differed by 0.024 eV (2%) on average, and at most by 0.18 eV (43%), for Cu in InP. That leaves out five in which VASP ended in another spin state, and those in which it gave no value. In 58 tests of r²SCAN, PBEsol and RPBE on small cells, these settings gave forces within 0.5% of those at 600 eV with the default cores.", "doubts": ["A charged defect's binding here includes the electrostatic potential of a charged line, which depends on the distance to the other core, and in a real crystal on its screening."], "charge": {"at_the_core": -1, "in_the_perfect_crystal": -1}, "binding_energy_eV": {"r²SCAN": 0.94, "HSE06": 0.87, "dielectric-dependent r²SCAN hybrid": 0.92}, "agreement": "All find attraction. They span 0.07 eV, or 8% of their mean size.", "by_charge": {"+1": {"r²SCAN at the core": "4 As + 4 Ga at 2.61–3.19 Å, 4.0 μB", "r²SCAN in the perfect crystal": "4 As at 2.43 Å, 2.0 μB", "binding_eV": {"r²SCAN": 0.58, "HSE06": 1.19}}, "0": {"r²SCAN at the core": "4 As + 1 Ga at 2.41–2.98 Å, 3.0 μB", "r²SCAN in the perfect crystal": "4 As at 2.44–2.46 Å, 3.0 μB", "binding_eV": {"r²SCAN": 0.64, "HSE06": 0.78}}, "−1": {"r²SCAN at the core": "4 As + 1 Ga at 2.44–2.82 Å, 4.0 μB", "r²SCAN in the perfect crystal": "4 As at 2.46–2.48 Å, 4.0 μB", "binding_eV": {"r²SCAN": 0.94, "HSE06": 0.87}}, "−2": {"r²SCAN at the core": "leaves electrons in a band", "r²SCAN in the perfect crystal": "4 As at 2.47 Å, 5.0 μB, and metastable, as freeing carriers to a band gains 0.27 eV"}}, "charge_levels": {"about": "Transitions between the charges that count, in eV above the perfect crystal's valence edge, so with no shallow, hydrogen-like ones. HSE06 has only the charges that r²SCAN makes stable, or nearly so, in or near its gap, at the core or in the crystal. The core's are given only within the window in which the clean core stays neutral, as judged by the clean array's bands and by opening a bond to trap two carriers.", "r²SCAN": {"crystal's_gap": 0.96, "in_the_perfect_crystal": {"+1/0": 0.17, "0/−1": 0.65}, "window": [0.09, 0.85], "at_the_core": {"0/−1": 0.35}, "binding_eV_with_the_Fermi_level_at_the_window's_ends": [0.58, 0.94]}, "HSE06": {"crystal's_gap": 1.36, "in_the_perfect_crystal": {"+1/0": 0.09, "0/−1": 0.62}, "window": [0.1, 1.22], "at_the_core": {"+1/0": 0.5, "0/−1": 0.52}, "binding_eV_with_the_Fermi_level_at_the_window's_ends": [1.17, 0.87]}}, "by_place": {"about": "r²SCAN's binding at each unlike place that it relaxed, with the charge 0 there and in the perfect crystal.", "columns": ["x from the core's middle (Å)", "y", "the clean site's volume (% over the crystal's)", "nearest atoms", "binding (eV)"], "rows": [[-2.2, 0.0, -3.2, "4 As + 1 Ga at 2.41–2.98 Å", 0.64], [-2.3, 0.0, -3.2, "4 As + 1 Ga at 2.41–2.99 Å", 0.64], [5.1, -1.4, 13.6, "4 As at 2.50–2.61 Å", 0.5], [1.5, -0.4, 9.4, "3 As + 4 Ga at 2.57–3.19 Å, with 5 μB, for 3 in the crystal", 0.4], [1.5, -0.4, 9.4, "3 Ga + 3 As at 2.53–3.00 Å", 0.4], [0.2, 0.0, 9.4, "3 As + 2 Ga at 2.43–2.72 Å", 0.37], [-3.2, 3.2, -5.7, "4 As at 2.42–2.45 Å", 0.15], [-6.6, 13.3, -0.2, "4 As at 2.45–2.46 Å", 0.03, "between the dislocations"]]}, "structures_in_r²SCAN": {"about": "Of the main states. Atoms are given in Å from the guest, with z along the line, and at the core y normal to {111}. The crystal's nearest neighbours are 2.45 Å apart. A Löwdin charge depends on its basis, and suits only a comparison of the two places.", "clean_core": {"period_ang": 8.02, "in_8.02_ang_of_line": {"rings_of_3_4_5_or_7_atoms": {"4": 2, "5": 7, "7": 6}, "atoms_without_their_four_usual_neighbours": {"As bonded to 5 Ga": 2, "Ga bonded to 3 As and 1 Ga": 6}}, "shortest_and_longest_bonds_ang": {"Ga–As": [2.38, 2.72], "Ga–Ga": [2.4, 2.47]}, "least_and_greatest_bond_angle_deg": [75, 157]}, "at_the_core": {"ang_from_the_core's_middle": 2.2, "side": "the extra half-plane's (compressed)", "clean_site's_Voronoi_volume_percent_over_the_crystal's": -3.2, "clean_site's_neighbours": {"As": 4}, "electron's_potential_energy_at_the_clean_site_over_the_far_atoms'_eV": -0.09, "nearest_atoms": "4 As + 1 Ga at 2.44–2.82 Å", "ang_off_its_site": 0.32, "host_atoms_that_moved_over_0.3_bonds": 0, "Lowdin_charge_e": 0.85, "moment_added_to_the_cell_muB": 4.0, "guest's_Hirshfeld_moment_muB": 3.51, "charge_correction_eV": 0.05, "atoms": ["Cr 0.00 0.00 0.00", "As -0.21 2.43 0.02", "As -2.42 -0.59 0.01", "As 1.19 -0.46 2.16", "As 1.18 -0.47 -2.18", "Ga 2.81 -0.20 -0.03", "Ga 0.82 -2.90 2.03", "Ga 0.83 -2.92 -2.05", "Ga 1.98 3.24 0.74", "Ga -2.58 -3.02 0.01", "Ga -0.28 0.22 4.04", "Ga -1.37 3.30 1.97", "Ga -1.28 3.34 -1.97", "Ga -0.28 0.22 -4.07", "Ga -3.61 0.18 -1.96", "Ga -3.63 0.17 1.98", "As 1.89 -3.70 -0.01", "As 3.93 1.95 0.00"]}, "in_the_perfect_crystal": {"nearest_atoms": "4 As at 2.46–2.48 Å", "ang_off_its_site": 0.06, "host_atoms_that_moved_over_0.3_bonds": 0, "Lowdin_charge_e": 0.86, "moment_added_to_the_cell_muB": 4.0, "guest's_Hirshfeld_moment_muB": 3.57, "charge_correction_eV": 0.05, "atoms": ["Cr 0.00 0.00 0.00", "As 1.15 -0.86 -2.00", "As -2.31 -0.86 -0.12", "As 1.25 -0.86 1.95", "As 0.03 2.48 -0.05", "Ga -3.43 -0.04 1.90", "Ga 0.07 -0.04 3.93", "Ga -1.12 3.28 1.93", "Ga 3.45 -0.04 -2.03", "Ga 0.03 -0.04 -4.01", "Ga 2.31 3.28 -0.03", "Ga -1.13 3.28 -2.03", "Ga 1.21 -3.28 1.98", "Ga -2.32 -3.28 -0.06", "Ga 3.52 -0.04 2.00", "Ga -3.49 -0.04 -2.06", "Ga 1.18 -3.29 -2.05"]}}, "run_times": ["r²SCAN relaxation of the host alone in the dipole's cell, with a search for lower electronic states, in our DFT code (616 atoms): 56 s on one H200.", "a search of a defect's sites and shapes, with the learned potential PET-OMat, 2 runs (576 to 616 atoms): 150 to 223 s each on 16 vCPUs (AMD EPYC, Intel Xeon).", "r²SCAN relaxation of the defect in the dipole's cell, with a search for lower electronic states, in our DFT code, 15 runs (616 atoms): 101 to 185 s each on one H100.", "relaxations with a learned potential, and not DFT, 8 runs (576 to 616 atoms): 5 to 10 s each on one shared H100.", "r²SCAN relaxation of the host after the guest has left, in the dipole's cell, with a search for lower electronic states, in our DFT code, 6 runs (616 atoms): 55 to 81 s each on one H100.", "HSE06 single point of the defect in the dipole's cell, with a search for lower electronic states, in our DFT code, 4 runs (616 atoms): 265 to 371 s each on one H100.", "HSE06 single point of the host alone in the dipole's cell, with a search for lower electronic states, in our DFT code (616 atoms): 108 s on one H200.", "r²SCAN relaxation of carriers that the clean core traps, in the dipole's cell, with a search for lower electronic states, in our DFT code, 2 runs (616 atoms): 59 to 102 s each on one H200.", "HSE06 single point of carriers that the clean core traps, in the dipole's cell, with a search for lower electronic states, in our DFT code (616 atoms): 102 s on one H200.", "dielectric-dependent r²SCAN hybrid single point of the defect in the dipole's cell, with a search for lower electronic states, in our DFT code (616 atoms): 204 s on one H100.", "dielectric-dependent r²SCAN hybrid single point of the host alone in the dipole's cell, with a search for lower electronic states, in our DFT code (616 atoms): 134 s on one H200.", "r²SCAN relaxation of the host alone in the perfect supercell, with a search for lower electronic states, in our DFT code (576 atoms): 41 s on one H100.", "r²SCAN relaxation of the defect in the perfect supercell, with a search for lower electronic states, in our DFT code, 5 runs (576 atoms): 138 to 181 s each on one H200.", "HSE06 single point of the defect in the perfect supercell, with a search for lower electronic states, in our DFT code, 3 runs (576 atoms): 120 to 516 s each on one H200.", "HSE06 single point of the host alone in the perfect supercell, with a search for lower electronic states, in our DFT code (576 atoms): 87 s on one H200.", "HSE06 single point of the defect in the perfect supercell, with a search for lower electronic states, in our DFT code (576 atoms): 365 s on one H100.", "dielectric-dependent r²SCAN hybrid single point of the defect in the perfect supercell, with a search for lower electronic states, in our DFT code (576 atoms): 450 s on one H200.", "dielectric-dependent r²SCAN hybrid single point of the host alone in the perfect supercell, with a search for lower electronic states, in our DFT code (576 atoms): 114 s on one H200."]}